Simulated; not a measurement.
{"formula": "K2WBr2Cl4", "space_group": "I4/m", "property": "a calculation that gave no result", "of": {"calculation": "magnetocrystalline anisotropy", "settings": {"functional": "r2SCAN", "self-consistent": false}}, "method": {"name": "magnetocrystalline anisotropy, for the crystal as relaxed in r²SCAN+U+rVV10 (U = 3 eV on W)", "program": "dft"}, "notes": ["The remaining notes are on the crystal's structure and ground state.", "The magnetic orders were compared without spin–orbit coupling, which is strong on W, and can change which is lowest.", "r²SCAN+U+rVV10 can choose the wrong magnetic order, or give one to a crystal that really has none."], "caution": "The crystal's structure or ground state is in some doubt; see the notes after the results.", "structure": {"cell": {"a": 6.79, "c": 10.77}, "sites": [["K", "4d", 0, 0.5, 0.25], ["W", "2a", 0, 0, 0], ["Br", "4e", 0, 0, 0.2412], ["Cl", "8h", 0.184, 0.298, 0]], "relaxed_in": "r²SCAN+U+rVV10 (U = 3 eV on W)", "starting_structure": "a calculated one, made by putting other elements into a structure from the Materials Project or the Crystallography Open Database and relaxing it with the learned potential PET-OMat"}, "ground_state": {"method": "r²SCAN+U+rVV10", "program": "dft", "energy_above_hull_meV_per_atom": 0, "magnetic_order": "antiferromagnetic"}, "notes_on_the_results": {"notes": ["The anisotropy is not settled, since the spins' response to spin–orbit coupling could not be solved in second variation. Self-consistent runs, which don't need that response, weren't made.", "The remaining notes are on the crystal's structure and ground state.", "The gap in r²SCAN+U+rVV10 may be too narrow, but a U on Mo or W can also open a gap in a crystal that is really a metal."]}, "run_times": {"this_calculation": ["r²SCAN single point with force-theorem magnetic anisotropy, stopped by an error (18 atoms, 32 k-points, spin-polarised): 39 s on 16 vCPUs (Intel Xeon).", "r²SCAN single point (18 atoms, 32 k-points, spin-polarised): 23 s on 4 vCPUs (Intel Xeon).", "pymatgen, Ewald sums of magnetic dipoles: 1 s on 4 vCPUs (AMD EPYC).", "Together these used 12 vCPU-minutes."]}}